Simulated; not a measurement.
{"formula": "Y2RuSi2", "space_group": "C2/m", "property": "plasma frequency and Fermi velocity", "method": {"name": "r²SCAN", "program": "The DFT code and BoltzTraP2 26.3.1", "known_error": "In our tests on 28 metals, its plasma frequencies missed the measured ones by 13% in the median and were mostly too high, most of all in the magnets Fe and FeSn, at 1.7 and 2.6 times the measured."}, "notes": ["BoltzTraP2 interpolated the bands from 850 irreducible k-points. The sums over the Fermi surface are at 300 K, without spin–orbit coupling. The plasma frequency is Drude's, unscreened. All electrons are taken to have one mean free path λ, which isn't calculated. Correlations that make electrons heavier are left out.", "These are the figures of the magnetic order that is given, and can change much with that order."], "caution": "The crystal's structure or ground state is in some doubt; see the notes after the results.", "structure": {"cell": {"a": 10.661, "b": 4.212, "c": 10.07, "beta": 119.02}, "sites": [["Y", "4i", 0.0044, 0, 0.1761], ["Y", "4i", 0.1865, 0, 0.6073], ["Ru", "4i", 0.2708, 0, 0.1246], ["Si", "4i", 0.3503, 0, 0.9369], ["Si", "4i", 0.4981, 0, 0.6242]], "relaxed_in": "r²SCAN", "starting_structure": "a calculated one, made by putting other elements into a structure from the Materials Project or the Crystallography Open Database and relaxing it with the learned potential PET-OMat"}, "values": {"plasma_frequency_eV": 2.14, "rms_fermi_velocity_1e5_m_per_s": 2.58, "resistivity_times_mean_free_path_1e-16_ohm_m2": 31.0, "lowest_plasma_frequency_eV": 1.77, "highest_plasma_frequency_eV": 2.34, "resistivity_times_mean_free_path_along_best_axis_1e-16_ohm_m2": 25.4, "resistivity_times_mean_free_path_along_worst_axis_1e-16_ohm_m2": 43.4, "spin_polarisation_of_current_percent": 27}, "ground_state": {"method": "r²SCAN", "program": "dft", "energy_above_hull_meV_per_atom": 0, "magnetic_order": "ferromagnetic"}, "notes_on_the_results": {"notes": ["The plasma frequency is 2.34 eV along b, 2.26 at 10° from the normal to the bc plane and 1.77 at 10° from c, with a root mean square of 2.14.", "The resistivity times λ is 25.4 × 10⁻¹⁶ Ω m² along b, 29.0 normal to the bc plane and 43.4 along c, with a harmonic mean of 31.0.", "The mean plasma frequency is 1.70 eV for the majority spin and 1.29 eV for the minority spin, which add in squares. In these sums the two spins have 0.38 and 0.14 states per eV and atom, with root-mean-square velocities of 2.39 and 3.05 × 10⁵ m/s. With one relaxation time, the current's spin polarisation is 27%, in favour of the majority spin.", "The remaining notes are on the crystal's structure and ground state.", "DFT often gives a metal weak moments that the real one lacks, so this one's may not be real."]}, "run_times": {"this_property": ["r²SCAN single point with band energies, 5 runs (10 atoms, 480 k-points, spin-polarised): from 40 s (bands at 124 k-points) to 58 s (bands at 850 k-points) on 16 vCPUs (AMD EPYC), summing to 4.0 min.", "BoltzTraP2, band interpolation and Boltzmann transport, 3 runs (10 atoms, 11 bands): from 4 s (352 irreducible k-points) to 5 s (124 irreducible k-points) on 4 vCPUs (Intel Xeon), summing to 13 s.", "Together these used 64 vCPU-minutes."]}}